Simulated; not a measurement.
{"property": "hyperfine couplings of a paramagnetic defect, as ESR and ENDOR would see them", "host": "β-Ga₂O₃", "formula": "Ga2O3", "defect": "Cr on a site of Ga", "symbol": "Cr_Ga", "charge": 1, "spin_S": "1", "lies_on": "site 2 of Ga's 2 kinds (6 O at a mean 2.00 Å in the crystal)", "method": "Every coupling is calculated by DFT, and not measured, in the plane-wave PAW program VASP 6.6.1 (a patched build), with the tensors as in Szász, Hornos, Marsman and Gali (Phys. Rev. B 88, 075202). Each is under its method's name: the screened hybrid HSE06; DD-PBE0, an unscreened hybrid with a share of 1/ε∞ = 0.265 of exact exchange (with ε∞ from r²SCAN in our DFT code); the meta-GGA r²SCAN; or the GGA PBEsol. With less exact exchange a trapped carrier tends to spread further. The cell has 170 sites, on r²SCAN's lattice from our DFT code, with the Γ point alone, a cutoff of 405 eV and the PAW files Cr_pv, Ga_d_GW and O. The starting structure and the spin came from an earlier search over sites, shapes and spins, in r²SCAN and HSE06 in our DFT code. HSE06 relaxed it at that spin, aiming at forces under 0.05 eV/Å. Each method was then made self-consistent at that one structure and spin, from HSE06's orbitals. The contact term includes VASP's perturbative term for the core's polarisation at Cr and O, which VASP finds with a GGA's potential in every method. It leaves out the frozen core's polarisation at Ga. No zero-field splitting is given, since this method can't give one for spins on heavier atoms or on separate anions. The calculation is scalar-relativistic, with no spin–orbit coupling, and so has no g shift and no orbital term. It has no vibrations either. Nuclear spins, moments and abundances are from EasySpin's table, after Stone (IAEA INDC(NDS)-0658 and 0650).", "lab_check": "For transition-metal guests' own nuclei, the method missed its check against 28 measured couplings: HSE06's median error in a coupling's size was 39%, with 8 within 30%. DD-PBE0's was 39%, r²SCAN's 51% and PBEsol's 48%. Even the 16 d³ and d⁵ ions of V to Fe, which have little orbital moment, were all too small in size in HSE06, by 30 to 57%. The 5 d⁷ and d⁸ ions of Co, Ni and Cu, whose orbital term is left out, were all too large, by 15 to 216%. For nuclei other than transition-metal guests' own, the method passed its check against 73 measured couplings of 45 centres: HSE06's median error in a coupling's size was 7%, with 65 within 30%. DD-PBE0's was 7%, r²SCAN's 10% and PBEsol's 19%. HSE06's median error in 16 measured quadrupole couplings' sizes was 8%, and 58 of 71 centres had the point group of their source's model. Signs weren't checked, and many of the measured values were read from abstracts or from others' tables. Another 8 measured centres have no finished calculation.", "known_error": "In tests in HSE06 on a few centres, the largest coupling of the atom with the most spin changed by up to 7% in a cell twice as large (5 centres, in SiC, AlN, Si₃N₄ and HfO₂), by up to 3% with a higher cutoff and finer grids (9 centres), and by under 1% when relaxed further (10). In the first two of those tests, weaker couplings changed by up to 11% and 6%. All of those were at the Γ point. For five more centres in smaller cells of InGaZnO₄, In₂O₃ and ZnO, three of them at a mean-value point, the higher cutoff and finer grids changed none by over 4%. In narrower gaps the spin reaches further, and the errors are larger: for Se⁺ in Si, in PBEsol, 512 sites on a mesh changed the nearest Si's coupling by about 20%, and a weaker one by over a factor of two. Each PAW file was tested on a few small radicals or free ions, against all-electron X2C in PySCF in the same functional, with the coupling's operator by our own code. Each isotope below has VASP's error in a for the worst test with s-like spin, and for the worst with pure p or d spin, whose a comes from polarisation alone, where there was such a test. Those errors are percentages of the all-electron HSE06 value, and a positive one lies on the side away from zero. With p or d spin, much of r²SCAN's and PBEsol's difference from HSE06 in a is this error in the core's treatment, so b and the atoms' spins compare the functionals more fairly. The field gradients weren't tested in that way. Quadrupole couplings of B, Zn, Ga, Ge and In may be somewhat off. Searching 47 defects again, with three times the random moves, found a state that was over 0.1 eV lower at 5 of their 154 stable charges (3%), all in oxides.", "definitions": "Couplings are for H = S·A·I, with the state's whole spin S, and include the sign of the isotope's magnetic moment. The isotropic part a is the contact term. The axial part b is half of the dipolar principal value of largest size, so an axial tensor has a + 2b along its axis and a − b across it. At g = 2, 28.0 MHz splits a line by 1 mT. Vzz is the electric field gradient's principal value of largest size, and η is |Vxx − Vyy|/|Vzz|. In the methods other than HSE06, b and Vzz are from the principal values whose axes lie nearest to HSE06's. An atom's spin is the net spin, in electrons, of all the space that is nearer to it than to any other atom, so a vacancy's is shared among its neighbours. The parts by angular momentum are those within its PAW sphere, which misses much of a diffuse orbital and can take in some of a neighbour's. Places are in Å from the defect's middle. They and the axes are in the Cartesian frame of the primitive cell below. A small v is a vacancy.", "notes": ["For Cr in r²SCAN we replaced the core term by that atom's d spin times the ratio of the two in the other methods. ", "Spin lies in the d shell of Cr. Except in high-spin d⁵ and octahedral d³, the missing orbital term can change its couplings by up to a factor of three, or even their sign."], "structure_in_HSE06": {"in_words": "One Cr lies on a 6-fold site of Ga, with 6 O at 1.85 to 2.02 Å.", "atoms_as_element_x_y_z_spin": ["Cr 0.00 0.00 0.00 2.02", "O -1.82 -0.01 -0.30 -0.05", "O 0.33 1.43 -1.15 0.01", "O 0.33 -1.45 -1.15 0.01", "O 1.85 0.00 0.64 -0.01", "O -0.15 -1.48 1.37 0.00", "O -0.15 1.48 1.37 0.00"]}, "spin_on_all_atoms_by_element": {"HSE06": {"Cr": 2.02, "Ga": 0.03, "O": -0.05}, "DD-PBE0": {"Cr": 2.01, "Ga": 0.03, "O": -0.05}, "r²SCAN": {"Cr": 2.02, "Ga": 0.04, "O": -0.06}, "PBEsol": {"Cr": 1.94, "Ga": 0.05, "O": 0.01}}, "isotopes": {"⁵³Cr": {"I": "3/2", "γ/2π_MHz/T": -2.411, "Q_barn": -0.15, "natural_abundance_percent": 9.501, "tests_on_radicals": {"with pure d spin": {"all_electron_a_in_HSE06_MHz": 62.9, "VASP's_error_percent": {"HSE06": 1, "r²SCAN": 27, "PBEsol": 7}}}}, "⁶⁹Ga": {"I": "3/2", "γ/2π_MHz/T": 10.248, "Q_barn": 0.171, "natural_abundance_percent": 60.108, "tests_on_radicals": {"with s-like spin": {"all_electron_a_in_HSE06_MHz": 1783, "VASP's_error_percent": {"HSE06": -1, "r²SCAN": -3, "PBEsol": 0}}, "with pure p spin": {"all_electron_a_in_HSE06_MHz": -310, "VASP's_error_percent": {"HSE06": 22, "r²SCAN": 31, "PBEsol": 5}}, "VASP's_error_in_b_in_HSE06_percent": -2}}, "¹⁷O": {"I": "5/2", "γ/2π_MHz/T": -5.774, "Q_barn": -0.0256, "natural_abundance_percent": 0.038, "tests_on_radicals": {"with s-like spin": {"all_electron_a_in_HSE06_MHz": -275, "VASP's_error_percent": {"HSE06": 3, "r²SCAN": 15, "PBEsol": 6}}, "with pure p spin": {"all_electron_a_in_HSE06_MHz": -58.8, "VASP's_error_percent": {"HSE06": 5, "r²SCAN": 69, "PBEsol": 19}}, "VASP's_error_in_b_in_HSE06_percent": 2}}}, "about_the_shells": "No symmetry was imposed on the runs. The approximate point group has those of the crystal's operations that keep the nearby atoms within 0.07 Å (0.2 Å in a flexible network, if its bonds match), and the main spins and their couplings within 15%, in HSE06 or on a mesh if one was run. Spins and tensors are averaged over it, since the supercell and its k-point often have less symmetry than the defect. Where they split like nuclei by more than that, the group found is too low. A shell is the nuclei of one element that lie about as far from the defect's middle and whose principal values match within about 5% of the largest, by symmetry or by chance. Its values are their mean, and its place, neighbours and axis are those of one of them. Only the defect's own atoms, those with the most spin and the most strongly coupled are given, and none that lies nearly as close to the defect's image in the next cell. The values are for one frozen structure, whose spin can be gathered on fewer atoms than ESR finds. A real centre that hops or tunnels between like distortions shows their average, and one on another of the host's sites may differ.", "approximate_point_group": "Cs", "shells": [{"nucleus": "⁵³Cr", "count": 1, "role": "the defect's own and the one with the most spin in HSE06", "place_Å": "0.00 0.00 0.00", "neighbours": "6 O at 1.85 to 2.02 Å", "spin_on_each_atom": {"HSE06": 2.016, "DD-PBE0": 2.013, "r²SCAN": 2.017, "PBEsol": 1.94}, "spin_in_its_sphere_in_HSE06": {"s": 0.02, "p": 0.023, "d": 2.0}, "isotropic_a_MHz": {"HSE06": 28.7, "DD-PBE0": 29.0, "r²SCAN": 24.8, "PBEsol": 27.4}, "core's_part_of_a_in_HSE06_MHz": 58.3, "axial_b_MHz": {"HSE06": -9.4, "DD-PBE0": -9.48, "r²SCAN": -8.19, "PBEsol": -8.84}, "principal_values_in_HSE06_MHz": [42.5, 33.7, 9.9], "axis_of_b_in_HSE06": "0.00 1.00 0.00", "quadrupole_coupling_eQVzz/h_MHz": {"HSE06": 32.8, "DD-PBE0": 33.2, "r²SCAN": 28.8, "PBEsol": 28.3}, "η_in_HSE06": 0.57}, {"nucleus": "⁶⁹Ga", "count": 2, "place_Å": "0.03 -3.06 0.00", "from_the_nearest_atom_with_the_most_spin_Å": 3.06, "neighbours": "6 O at 1.93 to 2.10 Å", "spin_on_each_atom": {"HSE06": 0.005, "DD-PBE0": 0.005, "r²SCAN": 0.007, "PBEsol": 0.008}, "spin_in_its_sphere_in_HSE06": {"s": 0.004, "p": 0.003}, "isotropic_a_MHz": {"HSE06": 32.6, "DD-PBE0": 32.0, "r²SCAN": 43.2, "PBEsol": 54.2}, "axial_b_MHz": {"HSE06": 1.42, "DD-PBE0": 1.42, "r²SCAN": 1.45, "PBEsol": 1.61}, "principal_values_in_HSE06_MHz": [35.4, 31.2, 31.1], "axis_of_b_in_HSE06": "0.02 1.00 -0.06", "quadrupole_coupling_eQVzz/h_MHz": {"HSE06": 16.4, "DD-PBE0": 16.4, "r²SCAN": 15.7, "PBEsol": 15.6}, "η_in_HSE06": 0.47}, {"nucleus": "⁶⁹Ga", "count": 2, "place_Å": "-0.09 -1.52 -2.97", "from_the_nearest_atom_with_the_most_spin_Å": 3.33, "neighbours": "4 O at 1.83 to 1.86 Å", "spin_on_each_atom": {"HSE06": 0.004, "DD-PBE0": 0.004, "r²SCAN": 0.005, "PBEsol": 0.006}, "spin_in_its_sphere_in_HSE06": {"s": 0.002, "p": 0.003}, "isotropic_a_MHz": {"HSE06": 17.6, "DD-PBE0": 17.2, "r²SCAN": 24.5, "PBEsol": 28.6}, "axial_b_MHz": {"HSE06": 1.27, "DD-PBE0": 1.27, "r²SCAN": 1.37, "PBEsol": 1.52}, "principal_values_in_HSE06_MHz": [20.2, 16.4, 16.3], "axis_of_b_in_HSE06": "0.16 0.26 0.95", "quadrupole_coupling_eQVzz/h_MHz": {"HSE06": 17.1, "DD-PBE0": 17.1, "r²SCAN": 16.6, "PBEsol": 16.6}, "η_in_HSE06": 0.19}, {"nucleus": "⁶⁹Ga", "count": 2, "place_Å": "-2.88 1.53 -0.61", "from_the_nearest_atom_with_the_most_spin_Å": 3.32, "neighbours": "4 O at 1.82 to 1.89 Å", "spin_on_each_atom": {"HSE06": 0.004, "DD-PBE0": 0.003, "r²SCAN": 0.004, "PBEsol": 0.005}, "spin_in_its_sphere_in_HSE06": {"s": 0.002, "p": 0.003}, "isotropic_a_MHz": {"HSE06": 15.9, "DD-PBE0": 15.6, "r²SCAN": 22.1, "PBEsol": 24.1}, "axial_b_MHz": {"HSE06": 1.25, "DD-PBE0": 1.24, "r²SCAN": 1.35, "PBEsol": 1.45}, "principal_values_in_HSE06_MHz": [18.4, 14.8, 14.6], "axis_of_b_in_HSE06": "0.76 -0.62 0.20", "quadrupole_coupling_eQVzz/h_MHz": {"HSE06": 23.4, "DD-PBE0": 23.5, "r²SCAN": 22.6, "PBEsol": 22.6}, "η_in_HSE06": 0.89}, {"nucleus": "¹⁷O", "count": 1, "place_Å": "-1.82 -0.01 -0.30", "from_the_nearest_atom_with_the_most_spin_Å": 1.85, "neighbours": "1 Cr at 1.85 Å and 2 Ga at 1.89 Å", "spin_on_each_atom": {"HSE06": -0.049, "DD-PBE0": -0.048, "r²SCAN": -0.054, "PBEsol": -0.038}, "spin_in_its_sphere_in_HSE06": {"s": -0.002, "p": -0.056}, "isotropic_a_MHz": {"HSE06": 7.33, "DD-PBE0": 7.33, "r²SCAN": 6.79, "PBEsol": 5.59}, "core's_part_of_a_in_HSE06_MHz": -4.51, "axial_b_MHz": {"HSE06": 5.11, "DD-PBE0": 5.02, "r²SCAN": 5.77, "PBEsol": 4.68}, "principal_values_in_HSE06_MHz": [17.5, 4.88, -0.43], "axis_of_b_in_HSE06": "-0.02 0.00 1.00", "quadrupole_coupling_eQVzz/h_MHz": {"HSE06": 3.87, "DD-PBE0": 3.89, "r²SCAN": 3.55, "PBEsol": 3.52}, "η_in_HSE06": 0.47}, {"nucleus": "⁶⁹Ga", "count": 2, "place_Å": "1.76 -1.54 2.09", "from_the_nearest_atom_with_the_most_spin_Å": 3.14, "neighbours": "6 O at 1.93 to 2.12 Å", "spin_on_each_atom": {"HSE06": 0.002, "DD-PBE0": 0.002, "r²SCAN": 0.003, "PBEsol": 0.003}, "spin_in_its_sphere_in_HSE06": {"s": 0.002, "p": 0.001}, "isotropic_a_MHz": {"HSE06": 13.1, "DD-PBE0": 12.8, "r²SCAN": 17.4, "PBEsol": 21.1}, "axial_b_MHz": {"HSE06": 0.93, "DD-PBE0": 0.93, "r²SCAN": 0.95, "PBEsol": 1.01}, "principal_values_in_HSE06_MHz": [14.9, 12.2, 12.1], "axis_of_b_in_HSE06": "0.52 -0.47 0.71", "quadrupole_coupling_eQVzz/h_MHz": {"HSE06": 10.4, "DD-PBE0": 10.4, "r²SCAN": 9.93, "PBEsol": 9.83}, "η_in_HSE06": 0.66}, {"nucleus": "¹⁷O", "count": 2, "place_Å": "0.33 -1.45 -1.15", "from_the_nearest_atom_with_the_most_spin_Å": 1.88, "neighbours": "2 Ga at 1.86 to 2.01 Å and 1 Cr at 1.88 Å", "spin_on_each_atom": {"HSE06": 0.006, "DD-PBE0": 0.006, "r²SCAN": 0.006, "PBEsol": 0.02}, "spin_in_its_sphere_in_HSE06": {"s": -0.001, "p": -0.009}, "isotropic_a_MHz": {"HSE06": 2.17, "DD-PBE0": 2.16, "r²SCAN": 0.2, "PBEsol": 1.6}, "core's_part_of_a_in_HSE06_MHz": -0.5, "axial_b_MHz": {"HSE06": 2.33, "DD-PBE0": 2.36, "r²SCAN": 1.55, "PBEsol": 1.97}, "principal_values_in_HSE06_MHz": [6.84, -1.6, 1.28], "axis_of_b_in_HSE06": "-0.29 0.82 0.49", "quadrupole_coupling_eQVzz/h_MHz": {"HSE06": 4.14, "DD-PBE0": 4.16, "r²SCAN": 3.78, "PBEsol": 3.66}, "η_in_HSE06": 0.61}, {"nucleus": "⁶⁹Ga", "count": 2, "place_Å": "-1.49 -1.52 2.71", "from_the_nearest_atom_with_the_most_spin_Å": 3.44, "neighbours": "4 O at 1.83 to 1.89 Å", "spin_on_each_atom": {"HSE06": 0.001, "DD-PBE0": 0.001, "r²SCAN": 0.001, "PBEsol": 0.001}, "spin_in_its_sphere_in_HSE06": {"p": 0.001}, "isotropic_a_MHz": {"HSE06": 4.55, "DD-PBE0": 4.43, "r²SCAN": 6.63, "PBEsol": 7.4}, "axial_b_MHz": {"HSE06": 0.62, "DD-PBE0": 0.62, "r²SCAN": 0.66, "PBEsol": 0.68}, "principal_values_in_HSE06_MHz": [5.8, 4.01, 3.84], "axis_of_b_in_HSE06": "-0.48 -0.41 0.78", "quadrupole_coupling_eQVzz/h_MHz": {"HSE06": 19.2, "DD-PBE0": 19.3, "r²SCAN": 18.5, "PBEsol": 18.4}, "η_in_HSE06": 0.41}], "agreement_between_methods": {"about": "Each is against HSE06. The overlap is 1 − Σ|s − s′|/Σ(|s| + |s′|) over all atoms, and is 1 where their spins are the same. The counts and the mean are over the shells above that have a principal value of 5 MHz or more in HSE06, and the mean is of the changes' sizes, in the principal value whose axis lies nearest to that of HSE06's largest. DD-PBE0 has nearly HSE06's share of exact exchange in this host, so their agreement is little test.", "DD-PBE0": {"overlap_of_the_atoms'_spins": 1.0, "shells_with_the_same_sign_of_a": "8 of 8", "same_strongest_shell": true, "mean_change_in_the_largest_principal_value_percent": 1}, "r²SCAN": {"overlap_of_the_atoms'_spins": 0.99, "shells_with_the_same_sign_of_a": "8 of 8", "same_strongest_shell": false, "mean_change_in_the_largest_principal_value_percent": 29}, "PBEsol": {"overlap_of_the_atoms'_spins": 0.96, "shells_with_the_same_sign_of_a": "8 of 8", "same_strongest_shell": false, "mean_change_in_the_largest_principal_value_percent": 39}}, "host_crystal": {"space_group": "C2/m", "primitive_cell_Å": ["0.0000 3.0398 0.0000", "-1.3888 0.0000 5.6410", "6.1283 -1.5199 0.0022"], "supercell_matrix": [[-2, -2, -1], [-4, 1, 0], [1, -1, -2]], "nearest_image_Å": 12.6}, "run_times": ["a rough start in PBEsol or PBEsol+U, an HSE06 relaxation, and the couplings in HSE06 and then in the three other methods, in VASP (170 atoms): 8,632 s on 32 vCPUs (AMD EPYC)."]}